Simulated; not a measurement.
{"formula": "C32H30O8S2", "space_group": "P-1", "property": "Bader charges", "method": {"name": "r²SCAN+rVV10, with Bader's analysis of the density", "program": "our DFT code", "known_error": "In our tests on over 100 crystals, our DFT code's and VASP's mean charges of an element differed by 0.01 e in the median, and by about 0.3 e at most, in perchlorates, where our DFT code's match a calculation with all the electrons."}, "notes": ["Sites are numbered by element in the order of the structure's list, and are given only where an element's atoms differ by 0.05 e or more.", "A Bader charge is not an oxidation state: in a salt it's usually smaller, and in an alloy it also counts how the atoms share the space.", "Our own script averages the atoms' charges, and gives any maximum of the density on a bond between two like atoms of a non-metal or metalloid to those atoms."], "caution": "The crystal's structure or ground state is in some doubt; see the notes after the results.", "values": {"mean_charges_e": {"C": 0.18, "H": 0.14, "O": -1.25, "S": 0.04}, "charges_of_unlike_sites_e": {"C1": -0.07, "C2": 0.0, "C3": 1.65, "C4": -0.02, "C5": -0.15, "C6": 0.01, "C7": -0.03, "C8": 0.0, "C9": 0.0, "C10": -0.04, "C11": -0.04, "C12": -0.03, "C13": 1.66, "C14": -0.04, "C15": -0.01, "C16": -0.04, "H1": 0.1, "H2": 0.05, "H3": 0.07, "H4": 0.06, "H5": 0.05, "H6": 0.05, "H7": 0.08, "H8": 0.06, "H9": 0.05, "H10": 0.07, "H11": 0.04, "H12": 0.65, "H13": 0.66, "H14": 0.07, "H15": 0.06}, "mean_basin_volumes_Å3": {"C": 9.7, "H": 5.7, "O": 16.9, "S": 22.8}}, "structure": {"cell": {"a": 4.989, "b": 10.437, "c": 13.218, "alpha": 100.43, "beta": 93.27, "gamma": 94.33}, "sites": [["C", "2i", 0.022, 0.2248, 0.2812], ["C", "2i", 0.0531, 0.8657, 0.4873], ["C", "2i", 0.0696, 0.2533, 0.9911], ["C", "2i", 0.1089, 0.7338, 0.4701], ["C", "2i", 0.1242, 0.0838, 0.4388], ["C", "2i", 0.1347, 0.8951, 0.7834], ["C", "2i", 0.1561, 0.7066, 0.0715], ["C", "2i", 0.1801, 0.9513, 0.4249], ["C", "2i", 0.2887, 0.6844, 0.4001], ["C", "2i", 0.3497, 0.5516, 0.3853], ["C", "2i", 0.3538, 0.8979, 0.3513], ["C", "2i", 0.3482, 0.4106, 0.7457], ["C", "2i", 0.3587, 0.8569, 0.8491], ["C", "2i", 0.3995, 0.2824, 0.7333], ["C", "2i", 0.4168, 0.7694, 0.3391], ["C", "2i", 0.475, 0.4942, 0.6852], ["H", "2i", 0.0085, 0.9546, 0.8346], ["H", "2i", 0.0041, 0.6679, 0.5121], ["H", "2i", 0.1223, 0.2855, 0.233], ["H", "2i", 0.091, 0.7035, 0.1487], ["H", "2i", 0.1142, 0.7151, 0.6735], ["H", "2i", 0.2205, 0.9588, 0.7343], ["H", "2i", 0.2119, 0.6097, 0.0387], ["H", "2i", 0.2096, 0.4508, 0.8008], ["H", "2i", 0.2574, 0.4875, 0.4322], ["H", "2i", 0.3266, 0.78, 0.0799], ["H", "2i", 0.3026, 0.2169, 0.7781], ["H", "2i", 0.3882, 0.3137, 0.0773], ["H", "2i", 0.3292, 0.08, 0.0612], ["H", "2i", 0.439, 0.9605, 0.3023], ["H", "2i", 0.4298, 0.5953, 0.6963], ["O", "2i", 0.0979, 0.138, 0.9945], ["O", "2i", 0.2391, 0.3507, 0.0402], ["O", "2i", 0.3731, 0.743, 0.8608], ["O", "2i", 0.4661, 0.0462, 0.1067], ["S", "2i", 0.293, 0.1883, 0.3664]], "relaxed_in": "r²SCAN+rVV10", "starting_structure": "a measured one from the Crystallography Open Database"}, "ground_state": {"method": "r²SCAN+rVV10", "program": "our DFT code", "energy_above_hull_meV_per_atom": 148, "magnetic_order": "none"}, "notes_on_the_results": {"notes": ["The remaining notes are on the crystal's structure and ground state.", "In our tests on crystals of molecules, so narrow a gap in r²SCAN+rVV10 was typically 25 to 40% narrower than HSE06's, which may itself be too narrow."]}, "run_times": {"this_property": ["Our DFT code, r²SCAN+rVV10 single point with Bader charges (72 atoms, 72 k-points): 70 s on 16 vCPUs (AMD EPYC)."]}}